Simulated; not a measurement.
{"step": "SiO* → O* + Si*", "covered_by": "O*, 18 in the cell, or 14.5 a nm²", "face": "tetragonal MoSi₂(112)", "about": "Part of a network of reactions for the thermal atomic layer deposition of MoSi2 on itself. The slab was cut from the crystal at rev-vdW-DF2's lattice (a = 3.215, c = 7.867 Å), and is 8.3 Å thick, with its lowest 57% of atoms held and Si outermost. In rev-vdW-DF2 it had the lowest surface energy of 19 endings of 9 low-index faces that aren't polar, each in its smallest cell, at chemical potentials midway between those of the film's equilibria with its two neighbouring solids. In rev-vdW-DF2's tests of this slab with Cl, CO and an adatom, a finer k-mesh than the energies' moved an energy of adsorption by up to 0.02 eV (1.8%), a wider cell (where the site was the same) by 0.03 eV (2.3%), and more held layers by 0.09 eV (7.4%), where the percentages are of those energies' mean size. Its outer atoms shift off their symmetric places, in patterns that lie within 0.02 eV a cell of one another. The film is taken to be this form of the crystal, though it may grow in another, or be amorphous.", "method": "Plane-wave PAW DFT in our DFT code. rev-vdW-DF2 made the structures and vibrations, from starts that learned potentials proposed, and r²SCAN+rVV10, optB88-vdW and RPBE are single points on those structures. optB88-vdW is close kin to rev-vdW-DF2, so their agreement shows little. RPBE has no dispersion, so it binds large fragments too weakly, to the slab and to each other. A star marks what is adsorbed. Energies are electronic, with no zero-point energy unless they say so. PET-MAD ran with D3 dispersion. The slab is Mo24Si60, with its lowest 48 atoms held, in a cell of 1.24 nm² by 25 Å, with a dipole correction. Its k-mesh is 2×2 shifted for structures and 3×3 for energies, which are extrapolated from a Gaussian smearing of 0.2 eV. Each energy had a search for lower electronic states. rev-vdW-DF2's also tested for a magnet, and the other methods have spin only where it found one. In a bond or a structure the slab's atoms are marked (s) and the layer's (l), and z is from the slab's highest atom under the layer alone. Atoms count as bonded within 1.22 times the sum of their covalent radii plus 0.1 Å, and hollows of different stacking aren't told apart. Wavenumbers are with the slab held still, so by the reduced mass the stretch of a bond to one of its atoms is too low, by up to about half where that atom is much the lighter. The layer is held still too, so the stretch of a heavy atom's bond to one of its light atoms can be several times too low. The layer's copies are spectators, and whatever the equation names is added to them. Every structure has that same count, which stay whole on the slab but are arranged anew, and its energy is taken against the layer alone, as its own search arranged it, which needn't be the lowest way. What is added can squeeze the spectators into the rest of a small cell, which can cost more than on a wide face at this coverage. Only a metal atom that is added, bare or in a complex, may bond to spectators, and not if one of its ligands is their like. Any other bond to one counts as another species, and so as another step. Whether such a layer would form, or last at a process's temperature, isn't tested here. Each reactant and product is at its lowest found, in a cell of its own with the whole layer.", "the_layer_alone_in_rev-vdW-DF2": {"copies_by_their_bonds": {"O to 2 Si": 11, "O to 1 Mo and 2 Si": 6, "O to 1 Mo and 1 Si": 1}, "it_rebuilds_the_face": "It moves atoms of the slab by up to about 1.6 Å."}, "search": "The learned potential PET-MAD began 18 scans and 40 guesses with the bonds half made, tried tops in 64 further arrangements of the spectators, and refined the lowest.", "known_errors": ["Against 15 barriers of small molecules on Ru, Rh, Ir and NiAl, derived from measurements (three are those of functionals that match molecular beams, one of them RPBE), the mean absolute error was 0.41 eV (46% of the mean size) in rev-vdW-DF2, 0.50 (55%) in r²SCAN+rVV10, 0.35 (39%) in optB88-vdW and 0.16 (18%) in RPBE. On average rev-vdW-DF2 put the 7 from the gas 0.56 eV (77%) too low, the 5 splittings on the surface 0.29 eV (31%) too low and the 3 recombinations 0.28 eV (22%) too high. In rev-vdW-DF2, 29 differences between them of over 0.2 eV (0.87 on average) were 58% off, and 86% had the right sign. So rev-vdW-DF2 missed our pass mark (0.2 eV and 25%, with differences under 50% off and 85% right in sign). RPBE met it. Trends between faces are barely tested. No measured case had a halogen, a precursor or a large ligand, or was on Mo or a silicide.", "No measured case had B, Si, P, a bare cluster or a C–C scission, and the error in an energy of formation grows with each atom.", "That check is of clean faces. Among spectators only two values were checked, water's binding among O on Ru and CO's barrier to burning among O on Rh (with 0.44 of a layer, against the measured 0.5), and the mean absolute error was 0.18 eV (20% of the mean size) in rev-vdW-DF2, 0.33 (37%) in r²SCAN+rVV10, 0.18 (21%) in optB88-vdW and 0.27 (30%) in RPBE. These are too few for a pass.", "A lower arrangement may exist. A fragment that is no step's reactant has seldom had such a start.", "Of 161 random states and tops on covered faces, a search twice as long from another seed found one lower by over 0.1 eV for 29 (18%), by 1.12 eV at most, and only a higher one for 25. It found one for 1 of the 2 that had none.", "In 14 random cases with no spin in the narrower cells, VASP's r²SCAN+rVV10 gave the saddles' heights over their two ends within 0.008 eV of this program's on average (1.0% of their mean size), and 0.04 eV at worst."], "outcome": "Its barrier is unknown, which doesn't show that the step is slow. At the top that was found, a spectator had reacted or been pushed off, or an atom of the slab had left its site. That may mean that the layer leaves it no room or reacts with it, or only that the search failed.", "reaction_energy_eV": {"covered": {"rev-vdW-DF2": 0.05, "r²SCAN+rVV10": -0.06, "optB88-vdW": 0.27, "RPBE": 0.24, "range": "0.33 eV, 213% of their mean size (0.33 eV without RPBE)", "signs": "differ"}, "clean": {"rev-vdW-DF2": 0.06, "r²SCAN+rVV10": 0.08, "optB88-vdW": 0.05, "RPBE": 0.17}}, "doubts": ["Some of these results are doubtful; see the notes after them."], "notes_on_the_results": {"doubts": ["SiO*, with the layer, moves an atom of the slab by about 2.19 Å, so it doesn't simply lie on the face as that was cut.", "SiO* on the clean face moves distant atoms of the slab by up to 0.43 Å, so its energy may include a change of the face itself.", "O*, with the layer, moves an atom of the slab by about 1.9 Å, so it doesn't simply lie on the face as that was cut.", "Si*, with the layer, moves an atom of the slab by about 1.88 Å, so it doesn't simply lie on the face as that was cut."]}, "run_times": ["a search for a fragment's layers with the learned potential PET-MAD (105 atoms): 2,355 s on 16 vCPUs (AMD EPYC).", "anneals by molecular dynamics, and relaxations with a learned potential, and not DFT (102 atoms): 101 s on one shared H100.", "relaxations with a learned potential, and not DFT (102 atoms): 1 s on one shared H100.", "rev-vdW-DF2 relaxation of a slab in our DFT code, 3 runs (102 atoms): 59 to 104 s each on 16 vCPUs (AMD EPYC).", "rev-vdW-DF2 single point on a slab in our DFT code, with a search for lower electronic states, 3 runs (102 to 104 atoms): 22 to 508 s each on 16 vCPUs (AMD EPYC).", "a search for a fragment's poses with the learned potential PET-MAD (86 atoms): 186 s on 16 vCPUs (AMD EPYC).", "a search for a step's saddles with the learned potential PET-MAD, 2 runs (86 to 104 atoms): 1,246 to 1,248 s each on 16 vCPUs (AMD EPYC).", "a search for a fragment's poses among spectators with the learned potential PET-MAD (104 atoms): 537 s on 16 vCPUs (AMD EPYC).", "rev-vdW-DF2 search for a saddle and its ends in our DFT code, with the learned potential PET-MAD choosing the steps (104 atoms): 935 s on 16 vCPUs (Intel Xeon).", "r²SCAN+rVV10 single point on a slab in our DFT code, with a search for lower electronic states, 2 runs (102 to 104 atoms): 142 to 222 s each on 16 vCPUs (AMD EPYC, Intel Xeon).", "optB88-vdW single point on a slab in our DFT code, with a search for lower electronic states, 2 runs (102 to 104 atoms): 37 to 58 s each on 16 vCPUs (AMD EPYC, Intel Xeon).", "RPBE single point on a slab in our DFT code, with a search for lower electronic states, 2 runs (102 to 104 atoms): 30 to 32 s each on 16 vCPUs (AMD EPYC).", "rev-vdW-DF2 force constants of an adsorbate by finite differences in our DFT code (104 atoms): 125 s on 16 vCPUs (AMD EPYC)."]}